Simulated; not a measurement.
{"formula": "TiV5W6", "space_group": "Immm", "property": "electric field gradients and quadrupole couplings", "method": {"name": "r²SCAN", "program": "dft", "known_error": "In our tests on 74 crystals, 83 quadrupole couplings of various elements lay typically 10% from the measured ones, and within 25% four times in five, though small ones can be far off."}, "notes": ["Spin–orbit coupling is left out, which can move the gradients at and beside W. In our tests it moved some heavy elements' by next to nothing, and Bi's in Bi₂Se₃ by over half."], "caution": "Some of these results are doubtful; see the notes after them.", "structure": {"cell": {"a": 4.352, "b": 6.17, "c": 13.087}, "sites": [["Ti", "2a", 0, 0, 0], ["V", "2d", 0.5, 0, 0.5], ["V", "4i", 0, 0, 0.3328], ["V", "4j", 0.5, 0, 0.1656], ["W", "4h", 0, 0.2441, 0.5], ["W", "8l", 0, 0.2528, 0.1689]], "relaxed_in": "r²SCAN", "starting_structure": "a calculated one from the Alexandria database"}, "values": {"sites": null}, "ground_state": {"method": "r²SCAN", "program": "dft", "energy_above_hull_meV_per_atom": 44, "magnetic_order": "none"}, "notes_on_the_results": {"notes": ["The gradients are for atoms at rest. Vzz is the tensor's principal value of largest size, in 10²¹ V/m², and η its asymmetry. C_Q is the size of eQVzz/h, for ⁵¹V, which has spin 7/2 and Q = −52 mb (Stone, IAEA, INDC(NDS)-0833, 2021). A site's number counts its element's sites in the structure's order. None is given as a value, since a gradient at V didn't settle.", "At V1, Vzz = +0.47 along c and η = 0.75, so ⁵¹V has C_Q = 0.596 MHz and its highest NQR line at 0.120 MHz. A coarser mesh of k-points changes it by 13%.", "The gradient at V2 didn't settle, since its Vzz of about +0.18 changes by 0.07 on a coarser mesh of k-points.", "The gradient at V3 didn't settle, since its Vzz of about −0.18 changes by 0.07 on a coarser mesh of k-points.", "By Löwdin's projections, V1's d orbitals hold 3.97 electrons, and dxy + dx²−y² − (dxz + dyz)/2 − dz² is +0.03, with z along the axis of Vzz. These counts move charge from anions to cations, so they compare only between sites with like neighbours, and to about 0.03 electron. A positive imbalance makes Vzz more positive, but uneven p orbitals, which aren't counted, often outweigh it.", "Vzz at other sites: Ti +0.40 (with η = 0.91, so of unsure sign), W1 +5.24, W2 +4.04.", "At another element's site that isn't called unsure, a coarser mesh of k-points may change the gradient by up to a quarter, or by 0.04 × 10²¹ V/m² where it is small."]}, "run_times": {"this_property": ["r²SCAN single point with electric field gradients (12 atoms, 1,125 k-points): 19 s on 16 vCPUs (AMD EPYC).", "r²SCAN single point with electric field gradients (12 atoms, 480 k-points): 31 s on 4 vCPUs (AMD EPYC).", "r²SCAN single point (12 atoms, 480 k-points): 42 s on 4 vCPUs (AMD EPYC).", "Together these used 9.9 vCPU-minutes."]}}